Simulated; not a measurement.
{"material": "Ta₂AlC on Ge(001)", "family": "metallic compounds on silicon and germanium", "design": {"semiconductor": "Ge", "face": "(001)", "contact": "Ta2AlC"}, "name": "Ta₂AlC on Ge(001)", "semiconductor": "Ge", "semiconductor_face": "(001)", "contact": "Ta2AlC", "contact_structure": "MAX phase", "contact_space_group": "P6_3/mmc", "spin": "none, so any magnetic order is left out", "terminating_element": null, "segregated_element": null, "method": "Periodic cells of alternating semiconductor and contact, each with two interfaces and its own orientation of the contact, which takes the strain. The learned potential PET-MAD chose each cell's endings and arrangement. Our DFT code then relaxed all but the semiconductor's middle in r²SCAN (PAW, 480 eV). A barrier joins r²SCAN's Fermi level to the bulk's HSE06 band edges through the electrostatic potential in that middle, with spin–orbit coupling in the valence edge. It and the interface energy are means of the cell's two interfaces. The interface energy is against the bulk semiconductor and the strained contact, whose strain energy is the learned potential's, at the chemical potentials given, which are in the middle of any range that is left free, and against the pure element for any added atoms. That with no reservoir has each cell at the potentials that favour it least, of those that the two crystals allow. A relaxation has settled once its forces are under 0.12 eV/Å and the next step promises under 0.03 eV, or once they are under 0.35 eV/Å and two steps have gained under 0.03 eV.", "check_against_measurements": {"summary": "This method failed its comparison with measurements on such contacts. Against published barriers of 12 compound contacts on Si and Ge, half of them sputtered nitrides and most with one reading, it was 0.30 eV off (root mean square). The difference between two contacts was 0.36 eV off, which is worse than the 0.26 eV of predicting none, and had the right sign in only 7 of 18 pairs that differ by 0.2 eV or more. Three of the nitrides, including the worst miss, had an amorphous layer at the interface, which the calculation lacks, but it fails without them too. SiGe and interface energies are unchecked. So these values are this method's, and aren't known to be a real contact's.", "properties": {}}, "known_limit": "In the comparison with measurements, six of the seven contacts on Ge whose electron barriers were calculated under 0.35 eV measure 0.49 to 0.60 eV. So a low calculated electron barrier on Ge, or a high one for holes, is probably not a real contact's.", "notes": ["every interface is clean and at 0 K; the search lets the outer 3 to 4 Å of each crystal mix, which for a reactive metal can take up most or all of the contact, as that may be only 11 Å thick", "the search is short and can miss the lowest arrangement, and the barriers have no image lowering or band bending", "the k-mesh is shifted to leave out the zone's centre, so states at a band's very edge aren't sampled; a negative barrier means that the Fermi level lies in the band, and its size is rough", "VASP supplied the band edges' small steps from the k-mesh to the true extrema, and the spin–orbit shift"], "caution": "Some of these results are doubtful; see the notes after them.", "electron_barrier_eV": 0.49, "hole_barrier_eV": 0.16, "hse06_band_gap_eV": 0.65, "interface_energy_J_per_m2": 0.95, "interface_energy_with_no_reservoir_J_per_m2": 1.85, "values_are": "means over the cells", "cells_without_a_result": 0, "barrier_standard_error_eV": 0.1, "barrier_standard_error_is": "from the 0.14 eV by which such a contact's cells usually scatter", "chemical_potentials_against_the_elements_eV": {"Ge": 0.0, "Ta": -0.41, "Al": -0.83, "C": -0.83}, "cells": [{"contact_face": "(0001)", "contact_strains_percent": [2.6, -4.2], "area_angstrom2": 96.6, "formula": "C36Al24Ge88Ta74", "electron_barrier_eV": 0.45, "hole_barrier_eV": 0.2, "interface_energy_J_per_m2": 1.05, "depth_of_the_deepest_atom_whose_bonding_differs_from_the_bulks_angstrom": 4.1, "k_mesh": [4, 4, 1], "largest_force_eV_per_angstrom": 0.069, "relaxation_settled": true, "thickest_mixed_layer_angstrom": 0.6, "contact_atoms": 134, "contact_atoms_over_3.6_angstrom_from_the_semiconductors": 106, "structure_from_the_learned_potential": {"lattice_angstrom": [[4.013, 8.027, 0.0], [-8.027, 8.027, 0.0], [-2.583, -0.472, 39.305]], "species": ["Ta", "Ta", "Ta", "Ta", "Ta", "Ta", "Ta", "Ta", "Ta", "Ta", "Ta", "Ta", "C", "C", "C", "C", "C", "C", "C", "C", "C", "C", "C", "C", "Ta", "Ta", "Ta", "Ta", "Ta", "Ta", "Ta", "Ta", "Ta", "Ta", "Ta", "Ta", "Ge", "Ge", "Ge", "Ge", "Ge", "Ge", "Ge", "Ge", "Ge", "Ta", "Ta", "Ge", "Ge", "Ge", "Ge", "Ge", "Ge", "Ge", "Ge", "Ge", "Ge", "Ge", "Ge", "Ge", "Ge", "Ge", "Ge", "Ge", "Ge", "Ge", "Ge", "Ge", "Ge", "Ge", "Ge", "Ge", "Ge", "Ge", "Ge", "Ge", "Ge", "Ge", "Ge", "Ge", "Ge", "Ge", "Ge", "Ge", "Ge", "Ge", "Ge", "Ge", "Ge", "Ge", "Ge", "Ge", "Ge", "Ge", "Ge", "Ge", "Ge", "Ge", "Ge", "Ge", "Ge", "Ge", "Ge", "Ge", "Ge", "Ge", "Ge", "Ge", "Ge", "Ge", "Ge", "Ge", "Ge", "Ge", "Ge", "Ge", "Ge", "Ge", "Ge", "Ge", "Ge", "Ge", "Ge", "Ge", "Ge", "Ge", "Ta", "Ta", "Ta", "Ta", "Ta", "Ta", "Ta", "Ta", "Ta", "Ta", "Ta", "Ta", "C", "C", "C", "C", "C", "C", "C", "C", "C", "C", "C", "C", "Ta", "Ta", "Ta", "Ta", "Ta", "Ta", "Ta", "Ta", "Ta", "Ta", "Ta", "Ta", "Al", "Al", "Al", "Al", "Al", "Al", "Al", "Al", "Al", "Al", "Al", "Al", "Ta", "Ta", "Ta", "Ta", "Ta", "Ta", "Ta", "Ta", "Ta", "Ta", "Ta", "Ta", "C", "C", "C", "C", "C", "C", "C", "C", "C", "C", "C", "C", "Ta", "Ta", "Ta", "Ta", "Ta", "Ta", "Ta", "Ta", "Ta", "Ta", "Ta", "Ta", "Al", "Al", "Al", "Al", "Al", "Al", "Al", "Al", "Al", "Al", "Al", "Al"], "cartesian_positions_angstrom": [[-1.893, 7.559, -13.668], [1.145, 7.571, -13.672], [-3.553, 10.253, -13.647], [-0.538, 10.247, -13.651], [-4.892, 7.565, -13.636], [-0.217, 4.876, -13.646], [-6.562, 10.254, -13.634], [-2.208, 12.928, -13.626], [-3.859, 15.609, -13.631], [-5.227, 12.926, -13.633], [-1.53, 2.239, -13.627], [-3.213, 4.881, -13.619], [-0.35, 6.667, -12.438], [1.002, 9.351, -12.403], [-1.983, 9.327, -12.385], [2.689, 6.677, -12.389], [-5.014, 9.367, -12.37], [-3.676, 12.045, -12.371], [-3.353, 6.648, -12.368], [-0.659, 11.996, -12.359], [1.333, 3.997, -12.35], [-6.338, 6.666, -12.333], [-1.664, 3.981, -12.334], [0.016, 1.34, -12.329], [2.546, 8.469, -11.156], [-3.456, 8.436, -11.133], [1.166, 5.8, -11.157], [-2.149, 11.107, -11.116], [-0.447, 8.404, -11.127], [-5.123, 11.156, -11.08], [-1.784, 5.784, -11.093], [-3.842, 13.832, -11.074], [-6.436, 8.461, -11.053], [-4.813, 5.728, -11.068], [0.881, 11.084, -11.058], [-0.088, 3.113, -11.029], [-4.827, 7.352, -9.093], [-4.061, 15.668, -9.066], [-6.404, 10.178, -8.971], [-0.983, 10.042, -8.963], [2.444, 5.331, -8.951], [2.198, 9.857, -8.907], [-2.074, 7.683, -8.87], [-2.556, 4.545, -8.869], [-2.119, 12.49, -8.772], [-3.778, 9.92, -8.721], [-0.19, 5.92, -8.523], [-0.128, 3.392, -7.738], [0.467, 8.422, -7.588], [-4.132, 12.245, -7.306], [-0.197, 12.185, -7.093], [-4.958, 8.036, -6.803], [-7.478, 7.962, -6.738], [-0.007, 2.052, -5.661], [-0.01, 5.988, -5.855], [0.018, 10.061, -5.718], [-4.033, 6.083, -5.623], [-4.0, 10.137, -5.778], [-3.998, 13.96, -5.576], [-6.02, 6.02, -4.257], [-6.02, 10.033, -4.257], [2.007, 6.02, -4.257], [-2.007, 2.007, -4.257], [-2.007, 6.02, -4.257], [-2.007, 10.033, -4.257], [-6.02, 8.027, -2.838], [-6.02, 12.04, -2.838], [2.007, 8.027, -2.838], [-2.007, 4.013, -2.838], [-2.007, 8.027, -2.838], [-2.007, 12.04, -2.838], [-4.013, 4.013, -1.419], [-4.013, 8.027, -1.419], [-4.013, 12.04, -1.419], [-8.027, 8.027, -1.419], [0.0, 4.013, -1.419], [0.0, 8.027, -1.419], [-4.013, 6.02, 0.0], [-4.013, 10.033, 0.0], [-4.013, 14.047, 0.0], [0.0, 2.007, 0.0], [0.0, 6.02, 0.0], [0.0, 10.033, 0.0], [-2.007, 2.007, 1.419], [-2.007, 6.02, 1.419], [-2.007, 10.033, 1.419], [-6.02, 6.02, 1.419], [-6.02, 10.033, 1.419], [2.007, 6.02, 1.419], [-2.007, 4.013, 2.838], [-2.007, 8.027, 2.838], [-2.007, 12.04, 2.838], [-6.02, 8.027, 2.838], [-6.02, 12.04, 2.838], [2.007, 8.027, 2.838], [-8.027, 8.027, 4.257], [0.0, 4.013, 4.257], [0.0, 8.027, 4.257], [-4.013, 4.013, 4.257], [-4.013, 8.027, 4.257], [-4.013, 12.04, 4.257], [0.051, 2.034, 5.783], [0.085, 5.956, 5.622], [-0.029, 10.092, 5.618], [-4.072, 5.98, 5.73], [-4.186, 10.078, 5.755], [-3.924, 14.02, 5.715], [-2.027, 10.469, 6.972], [-1.82, 8.118, 7.608], [-1.919, 5.771, 7.005], [2.043, 5.61, 7.065], [1.914, 10.073, 7.071], [-6.022, 6.06, 7.407], [-6.063, 10.062, 7.581], [1.867, 7.792, 7.988], [1.411, 4.149, 9.128], [-5.952, 7.982, 9.165], [-4.298, 10.804, 9.395], [-1.504, 10.834, 9.436], [-4.356, 5.203, 9.382], [-1.355, 5.254, 9.423], [-2.385, 2.711, 9.49], [-0.099, 8.056, 9.415], [-3.217, 8.028, 9.524], [-3.291, 13.228, 9.444], [-0.512, 0.395, 9.571], [1.594, 7.118, 11.491], [-4.485, 7.086, 11.528], [-4.819, 12.457, 11.505], [0.244, 4.424, 11.505], [-6.14, 9.785, 11.532], [-1.444, 7.078, 11.522], [-7.434, 7.075, 11.518], [-2.772, 4.421, 11.56], [-0.101, 9.793, 11.49], [-3.107, 9.793, 11.559], [-1.772, 12.46, 11.573], [-1.09, 1.781, 11.641], [0.117, 6.206, 12.763], [3.109, 6.215, 12.781], [-4.601, 8.892, 12.783], [1.447, 8.86, 12.783], [-2.916, 6.203, 12.803], [1.771, 3.519, 12.806], [-5.921, 6.196, 12.839], [0.457, 0.843, 12.831], [-1.556, 8.87, 12.789], [-3.266, 11.566, 12.819], [-1.224, 3.556, 12.846], [-0.226, 11.547, 12.829], [1.64, 5.312, 14.055], [2.993, 7.97, 14.078], [-3.043, 7.983, 14.063], [-0.024, 7.978, 14.062], [-1.35, 5.319, 14.079], [-6.043, 7.98, 14.088], [-4.716, 10.66, 14.08], [-3.391, 13.336, 14.086], [0.317, 2.641, 14.102], [-2.707, 2.615, 14.088], [-4.367, 5.307, 14.098], [-1.697, 10.643, 14.085], [-2.843, 4.39, 16.343], [-1.18, 1.709, 16.345], [-7.537, 7.068, 16.348], [-1.855, 12.414, 16.343], [-0.181, 9.732, 16.344], [1.49, 7.062, 16.34], [-4.873, 12.423, 16.344], [-3.193, 9.738, 16.345], [-1.519, 7.079, 16.343], [0.163, 4.402, 16.345], [-6.192, 9.741, 16.349], [-4.52, 7.07, 16.348], [-2.707, 2.624, 18.599], [2.978, 7.975, 18.602], [-3.376, 13.326, 18.601], [-1.705, 10.65, 18.601], [-0.032, 7.975, 18.606], [1.64, 5.301, 18.607], [-4.714, 10.651, 18.605], [-3.042, 7.975, 18.609], [-1.369, 5.302, 18.603], [0.303, 2.625, 18.6], [-6.051, 7.975, 18.605], [-4.379, 5.299, 18.599], [-0.234, 11.549, 19.867], [1.438, 8.874, 19.869], [3.111, 6.199, 19.87], [-3.245, 11.549, 19.87], [-1.573, 8.873, 19.873], [0.099, 6.199, 19.873], [1.772, 3.523, 19.871], [-4.583, 8.874, 19.874], [-2.91, 6.198, 19.873], [-1.237, 3.523, 19.868], [0.435, 0.848, 19.869], [-5.919, 6.197, 19.869], [-2.782, 4.423, 21.139], [-1.108, 1.749, 21.137], [-7.464, 7.099, 21.14], [-1.778, 12.45, 21.137], [-0.105, 9.775, 21.137], [1.568, 7.1, 21.14], [-4.788, 12.452, 21.14], [-3.116, 9.776, 21.144], [-1.443, 7.099, 21.148], [0.23, 4.424, 21.141], [-6.126, 9.777, 21.142], [-4.455, 7.098, 21.146], [-2.636, 2.65, 23.398], [3.051, 8.008, 23.402], [-3.304, 13.351, 23.409], [-1.628, 10.682, 23.404], [0.052, 8.013, 23.404], [1.714, 5.335, 23.411], [-4.649, 10.696, 23.404], [-2.978, 8.005, 23.4], [-1.303, 5.319, 23.401], [0.369, 2.657, 23.404], [-5.996, 8.01, 23.4], [-4.318, 5.311, 23.401]]}, "structure_relaxed_in_r2scan": {"lattice_angstrom": [[4.013, 8.027, 0.0], [-8.027, 8.027, 0.0], [-2.51, -0.487, 39.238]], "species": ["Ta", "Ta", "Ta", "Ta", "Ta", "Ta", "Ta", "Ta", "Ta", "Ta", "Ta", "Ta", "C", "C", "C", "C", "C", "C", "C", "C", "C", "C", "C", "C", "Ta", "Ta", "Ta", "Ta", "Ta", "Ta", "Ta", "Ta", "Ta", "Ta", "Ta", "Ta", "Ge", "Ge", "Ge", "Ge", "Ge", "Ge", "Ge", "Ge", "Ge", "Ta", "Ta", "Ge", "Ge", "Ge", "Ge", "Ge", "Ge", "Ge", "Ge", "Ge", "Ge", "Ge", "Ge", "Ge", "Ge", "Ge", "Ge", "Ge", "Ge", "Ge", "Ge", "Ge", "Ge", "Ge", "Ge", "Ge", "Ge", "Ge", "Ge", "Ge", "Ge", "Ge", "Ge", "Ge", "Ge", "Ge", "Ge", "Ge", "Ge", "Ge", "Ge", "Ge", "Ge", "Ge", "Ge", "Ge", "Ge", "Ge", "Ge", "Ge", "Ge", "Ge", "Ge", "Ge", "Ge", "Ge", "Ge", "Ge", "Ge", "Ge", "Ge", "Ge", "Ge", "Ge", "Ge", "Ge", "Ge", "Ge", "Ge", "Ge", "Ge", "Ge", "Ge", "Ge", "Ge", "Ge", "Ge", "Ge", "Ge", "Ge", "Ta", "Ta", "Ta", "Ta", "Ta", "Ta", "Ta", "Ta", "Ta", "Ta", "Ta", "Ta", "C", "C", "C", "C", "C", "C", "C", "C", "C", "C", "C", "C", "Ta", "Ta", "Ta", "Ta", "Ta", "Ta", "Ta", "Ta", "Ta", "Ta", "Ta", "Ta", "Al", "Al", "Al", "Al", "Al", "Al", "Al", "Al", "Al", "Al", "Al", "Al", "Ta", "Ta", "Ta", "Ta", "Ta", "Ta", "Ta", "Ta", "Ta", "Ta", "Ta", "Ta", "C", "C", "C", "C", "C", "C", "C", "C", "C", "C", "C", "C", "Ta", "Ta", "Ta", "Ta", "Ta", "Ta", "Ta", "Ta", "Ta", "Ta", "Ta", "Ta", "Al", "Al", "Al", "Al", "Al", "Al", "Al", "Al", "Al", "Al", "Al", "Al"], "cartesian_positions_angstrom": [[-1.895, 7.562, -13.698], [1.133, 7.578, -13.678], [-3.545, 10.254, -13.676], [-0.538, 10.253, -13.671], [-4.883, 7.56, -13.668], [-0.233, 4.881, -13.654], [-6.574, 10.254, -13.66], [-2.201, 12.917, -13.652], [-3.871, 15.606, -13.648], [-5.243, 12.916, -13.663], [-1.55, 2.236, -13.635], [-3.216, 4.878, -13.632], [-0.358, 6.648, -12.45], [0.992, 9.343, -12.402], [-1.987, 9.328, -12.412], [2.689, 6.658, -12.422], [-5.009, 9.341, -12.425], [-3.677, 12.036, -12.404], [-3.354, 6.638, -12.4], [-0.655, 11.991, -12.367], [1.319, 3.996, -12.38], [-6.34, 6.657, -12.377], [-1.682, 3.984, -12.34], [0.006, 1.324, -12.363], [2.543, 8.437, -11.177], [-3.459, 8.43, -11.189], [1.159, 5.798, -11.167], [-2.153, 11.104, -11.16], [-0.458, 8.361, -11.189], [-5.121, 11.124, -11.163], [-1.789, 5.77, -11.085], [-3.849, 13.81, -11.144], [-6.446, 8.428, -11.144], [-4.802, 5.734, -11.101], [0.898, 11.058, -11.062], [-0.097, 3.094, -11.094], [-4.846, 7.427, -9.16], [-3.971, 15.588, -9.114], [-6.416, 10.195, -9.033], [-0.873, 9.998, -9.023], [2.501, 5.082, -9.011], [2.147, 9.738, -8.884], [-2.025, 7.713, -8.872], [-2.411, 4.44, -8.826], [-2.006, 12.4, -8.792], [-3.786, 9.966, -8.792], [-0.128, 5.873, -8.596], [-0.153, 3.376, -7.715], [0.484, 8.297, -7.425], [-4.007, 12.186, -7.213], [-0.126, 12.144, -7.095], [-4.894, 8.043, -6.826], [-7.435, 7.959, -6.782], [-0.013, 2.018, -5.661], [0.017, 6.002, -5.849], [0.016, 10.042, -5.697], [-4.041, 6.07, -5.637], [-4.02, 10.126, -5.729], [-3.996, 13.993, -5.582], [-6.02, 6.02, -4.257], [-6.02, 10.033, -4.257], [2.007, 6.02, -4.257], [-2.007, 2.007, -4.257], [-2.007, 6.02, -4.257], [-2.007, 10.033, -4.257], [-6.02, 8.027, -2.838], [-6.02, 12.04, -2.838], [2.007, 8.027, -2.838], [-2.007, 4.013, -2.838], [-2.007, 8.027, -2.838], [-2.007, 12.04, -2.838], [-4.013, 4.013, -1.419], [-4.013, 8.027, -1.419], [-4.013, 12.04, -1.419], [-8.027, 8.027, -1.419], [0.0, 4.013, -1.419], [0.0, 8.027, -1.419], [-4.013, 6.02, 0.0], [-4.013, 10.033, 0.0], [-4.013, 14.047, 0.0], [0.0, 2.007, 0.0], [0.0, 6.02, 0.0], [0.0, 10.033, 0.0], [-2.007, 2.007, 1.419], [-2.007, 6.02, 1.419], [-2.007, 10.033, 1.419], [-6.02, 6.02, 1.419], [-6.02, 10.033, 1.419], [2.007, 6.02, 1.419], [-2.007, 4.013, 2.838], [-2.007, 8.027, 2.838], [-2.007, 12.04, 2.838], [-6.02, 8.027, 2.838], [-6.02, 12.04, 2.838], [2.007, 8.027, 2.838], [-8.027, 8.027, 4.257], [0.0, 4.013, 4.257], [0.0, 8.027, 4.257], [-4.013, 4.013, 4.257], [-4.013, 8.027, 4.257], [-4.013, 12.04, 4.257], [-0.008, 2.036, 5.713], [0.084, 5.959, 5.605], [-0.071, 10.098, 5.65], [-4.074, 5.984, 5.731], [-4.231, 10.083, 5.755], [-3.885, 14.032, 5.732], [-2.082, 10.351, 7.034], [-1.77, 8.06, 7.696], [-1.908, 5.763, 6.992], [2.052, 5.617, 7.023], [1.906, 10.081, 7.061], [-5.975, 6.251, 7.428], [-6.197, 10.117, 7.437], [1.906, 7.801, 7.915], [1.535, 4.154, 9.093], [-5.975, 8.249, 9.229], [-4.372, 10.544, 9.443], [-1.516, 10.811, 9.48], [-4.281, 5.23, 9.413], [-1.22, 5.25, 9.424], [-2.199, 2.665, 9.518], [-0.001, 8.05, 9.441], [-3.202, 7.971, 9.576], [-3.301, 13.268, 9.454], [-0.529, 0.188, 9.593], [1.635, 7.075, 11.557], [-4.409, 7.025, 11.589], [-4.772, 12.415, 11.523], [0.315, 4.354, 11.515], [-6.033, 9.757, 11.611], [-1.364, 7.029, 11.55], [-7.373, 7.055, 11.581], [-2.678, 4.375, 11.56], [-0.038, 9.772, 11.531], [-3.006, 9.746, 11.64], [-1.718, 12.432, 11.596], [-0.989, 1.724, 11.659], [0.181, 6.138, 12.794], [3.187, 6.153, 12.802], [-4.511, 8.827, 12.834], [1.519, 8.817, 12.801], [-2.835, 6.142, 12.83], [1.848, 3.474, 12.846], [-5.853, 6.138, 12.87], [0.539, 0.79, 12.872], [-1.468, 8.812, 12.826], [-3.188, 11.52, 12.84], [-1.148, 3.497, 12.858], [-0.149, 11.509, 12.841], [1.722, 5.243, 14.064], [3.074, 7.901, 14.098], [-2.95, 7.913, 14.085], [0.064, 7.912, 14.079], [-1.279, 5.25, 14.082], [-5.955, 7.914, 14.12], [-4.631, 10.598, 14.123], [-3.313, 13.26, 14.104], [0.396, 2.572, 14.136], [-2.616, 2.548, 14.095], [-4.299, 5.233, 14.109], [-1.615, 10.586, 14.105], [-2.792, 4.328, 16.332], [-1.13, 1.656, 16.335], [-7.483, 7.015, 16.345], [-1.808, 12.359, 16.335], [-0.116, 9.676, 16.33], [1.545, 7.002, 16.335], [-4.831, 12.368, 16.343], [-3.13, 9.675, 16.337], [-1.462, 7.014, 16.331], [0.212, 4.352, 16.335], [-6.14, 9.679, 16.345], [-4.459, 7.009, 16.345], [-2.622, 2.567, 18.565], [3.062, 7.918, 18.572], [-3.291, 13.27, 18.57], [-1.616, 10.59, 18.566], [0.054, 7.918, 18.57], [1.723, 5.244, 18.577], [-4.627, 10.593, 18.569], [-2.955, 7.916, 18.574], [-1.287, 5.244, 18.57], [0.389, 2.568, 18.565], [-5.965, 7.917, 18.572], [-4.294, 5.24, 18.568], [-0.163, 11.512, 19.832], [1.509, 8.838, 19.834], [3.18, 6.163, 19.836], [-3.173, 11.513, 19.833], [-1.501, 8.838, 19.836], [0.169, 6.164, 19.838], [1.843, 3.488, 19.836], [-4.51, 8.838, 19.838], [-2.84, 6.161, 19.838], [-1.165, 3.488, 19.833], [0.505, 0.812, 19.834], [-5.849, 6.16, 19.836], [-2.723, 4.406, 21.099], [-1.051, 1.733, 21.098], [-7.405, 7.082, 21.102], [-1.718, 12.43, 21.097], [-0.044, 9.757, 21.098], [1.627, 7.083, 21.104], [-4.727, 12.435, 21.101], [-3.055, 9.759, 21.102], [-1.385, 7.084, 21.103], [0.288, 4.408, 21.103], [-6.068, 9.76, 21.099], [-4.396, 7.082, 21.103], [-2.552, 2.64, 23.338], [3.146, 7.998, 23.339], [-3.196, 13.33, 23.339], [-1.53, 10.662, 23.34], [0.137, 7.997, 23.342], [1.811, 5.32, 23.343], [-4.547, 10.671, 23.332], [-2.876, 7.996, 23.331], [-1.215, 5.311, 23.333], [0.46, 2.641, 23.334], [-5.893, 8.0, 23.329], [-4.221, 5.298, 23.331]]}}, {"contact_face": "(0001)", "contact_strains_percent": [6.5, 2.5], "area_angstrom2": 80.5, "formula": "C36Al27Ge71Ta73", "electron_barrier_eV": 0.53, "hole_barrier_eV": 0.12, "interface_energy_J_per_m2": 0.86, "rough_electron_barriers_at_the_semiconductors_upper_and_lower_faces_from_the_field_in_its_middle_eV": [0.39, 0.68], "depth_of_the_deepest_atom_whose_bonding_differs_from_the_bulks_angstrom": 4.5, "k_mesh": [6, 2, 1], "largest_force_eV_per_angstrom": 0.103, "relaxation_settled": true, "thickest_mixed_layer_angstrom": 0.5, "contact_atoms": 136, "contact_atoms_over_3.6_angstrom_from_the_semiconductors": 112, "structure_from_the_learned_potential": {"lattice_angstrom": [[4.013, 4.013, 0.0], [-12.04, 8.027, 0.0], [1.637, -1.776, 44.51]], "species": ["Ta", "Ta", "Ta", "Ta", "Ta", "Ta", "Ta", "Ta", "Ta", "C", "C", "C", "C", "C", "C", "C", "C", "C", "Ta", "Ta", "Ta", "Ta", "Ta", "Ta", "Ta", "Ta", "Ta", "Ge", "Ge", "Ge", "Ge", "Ge", "Ge", "Ge", "Ge", "Ge", "Ge", "Ge", "Ge", "Ge", "Ge", "Ge", "Ge", "Ge", "Ge", "Ge", "Ge", "Ge", "Ge", "Ge", "Ge", "Ge", "Ge", "Ge", "Ge", "Ge", "Ge", "Ge", "Ge", "Ge", "Ge", "Ge", "Ge", "Ge", "Ge", "Ge", "Ge", "Ge", "Ge", "Ge", "Ge", "Ge", "Ge", "Ge", "Ge", "Ge", "Ge", "Ge", "Ge", "Ge", "Ge", "Ge", "Ge", "Ge", "Ge", "Ge", "Ge", "Ge", "Ge", "Ge", "Ge", "Ta", "Ge", "Ge", "Ge", "Ge", "Ge", "Ge", "Ge", "Ta", "Ta", "Ta", "Ta", "Ta", "Ta", "Ta", "Ta", "Ta", "C", "C", "C", "C", "C", "C", "C", "C", "C", "Ta", "Ta", "Ta", "Ta", "Ta", "Ta", "Ta", "Ta", "Ta", "Al", "Al", "Al", "Al", "Al", "Al", "Al", "Al", "Al", "Ta", "Ta", "Ta", "Ta", "Ta", "Ta", "Ta", "Ta", "Ta", "C", "C", "C", "C", "C", "C", "C", "C", "C", "Ta", "Ta", "Ta", "Ta", "Ta", "Ta", "Ta", "Ta", "Ta", "Al", "Al", "Al", "Al", "Al", "Al", "Al", "Al", "Al", "Ta", "Ta", "Ta", "Ta", "Ta", "Ta", "Ta", "Ta", "Ta", "C", "C", "C", "C", "C", "C", "C", "C", "C", "Ta", "Ta", "Ta", "Ta", "Ta", "Ta", "Ta", "Ta", "Ta", "Al", "Al", "Al", "Al", "Al", "Al", "Al", "Al", "Al"], "cartesian_positions_angstrom": [[-0.028, 1.568, -13.541], [-2.259, 3.81, -13.556], [-1.389, 6.926, -13.547], [0.857, 4.691, -13.547], [-4.52, 6.058, -13.527], [-8.942, 10.482, -13.505], [-7.624, 5.167, -13.474], [-9.828, 7.352, -13.468], [-6.726, 8.28, -13.456], [-0.493, 3.375, -12.377], [-2.683, 5.582, -12.378], [-3.609, 2.453, -12.391], [2.628, 4.265, -12.356], [-5.829, 4.714, -12.335], [-10.264, 9.161, -12.33], [-4.938, 7.851, -12.299], [-8.06, 6.953, -12.256], [-7.139, 10.037, -12.262], [-4.032, 4.255, -11.23], [-3.145, 7.33, -11.168], [1.263, 2.912, -11.165], [-11.636, 7.852, -11.185], [-1.826, 2.054, -11.166], [-0.894, 5.174, -11.116], [-6.249, 6.512, -11.091], [-8.527, 8.772, -11.074], [-5.332, 9.626, -11.018], [-0.174, 1.576, -9.183], [-1.387, 6.948, -9.149], [-9.068, 10.625, -9.148], [1.133, 4.595, -9.124], [-4.54, 5.919, -9.135], [-7.19, 4.956, -9.094], [-9.857, 7.384, -8.94], [-2.005, 3.875, -8.94], [-6.286, 8.276, -8.862], [-11.851, 7.882, -7.341], [-4.005, 3.999, -7.338], [-8.111, 7.984, -7.21], [-4.349, 8.111, -7.116], [-0.164, 4.019, -7.109], [0.026, 1.922, -5.718], [-8.042, 6.054, -5.656], [-8.03, 9.968, -5.689], [-0.01, 6.044, -5.689], [-4.003, 6.017, -5.731], [-6.02, 10.033, -4.257], [-2.007, 6.02, -4.257], [-6.02, 6.02, -4.257], [2.007, 2.007, -4.257], [-2.007, 2.007, -4.257], [-10.033, 8.027, -2.838], [-2.007, 8.027, -2.838], [-6.02, 8.027, -2.838], [2.007, 4.013, -2.838], [-2.007, 4.013, -2.838], [-4.013, 8.027, -1.419], [0.0, 4.013, -1.419], [-4.013, 4.013, -1.419], [-8.027, 8.027, -1.419], [4.013, 4.013, -1.419], [-8.027, 6.02, 0.0], [0.0, 6.02, 0.0], [-4.013, 6.02, 0.0], [-8.027, 10.033, 0.0], [0.0, 2.007, 0.0], [-2.007, 6.02, 1.419], [2.007, 2.007, 1.419], [-2.007, 2.007, 1.419], [-6.02, 6.02, 1.419], [-6.02, 10.033, 1.419], [-2.007, 8.027, 2.838], [2.007, 4.013, 2.838], [-2.007, 4.013, 2.838], [-6.02, 8.027, 2.838], [-10.033, 8.027, 2.838], [0.0, 4.013, 4.257], [-8.027, 8.027, 4.257], [4.013, 4.013, 4.257], [-4.013, 4.013, 4.257], [-4.013, 8.027, 4.257], [-0.062, 6.028, 5.71], [-7.847, 10.036, 5.643], [-0.082, 2.012, 5.735], [-4.054, 6.0, 5.581], [-8.077, 6.014, 5.773], [-5.977, 5.763, 7.03], [-9.899, 9.858, 6.9], [-2.152, 6.0, 7.096], [-6.065, 9.879, 7.36], [-2.443, 2.18, 7.589], [0.001, 1.91, 8.471], [-2.106, 7.888, 8.662], [-3.052, 4.334, 8.733], [-0.064, 4.653, 8.766], [-10.282, 7.921, 8.728], [2.466, 3.456, 8.764], [-5.168, 7.1, 8.875], [-7.472, 8.411, 8.846], [-2.393, 2.414, 10.74], [-9.073, 9.198, 10.856], [-4.648, 4.765, 10.818], [-1.512, 5.574, 10.859], [-0.131, 0.278, 10.843], [-5.982, 10.07, 10.882], [-3.72, 7.872, 10.878], [0.722, 3.314, 10.912], [-6.828, 6.998, 10.966], [-4.168, 2.928, 11.943], [-1.109, 3.786, 12.0], [-3.305, 6.071, 12.026], [-7.719, 10.509, 12.055], [2.076, 4.724, 12.034], [-8.66, 7.418, 12.078], [-6.394, 5.172, 12.086], [-5.522, 8.297, 12.103], [1.181, 1.564, 12.113], [-2.878, 4.238, 13.177], [0.265, 5.159, 13.19], [-1.927, 7.378, 13.205], [-0.65, 2.038, 13.23], [-8.207, 5.608, 13.244], [2.524, 2.941, 13.244], [-5.054, 6.492, 13.267], [-10.426, 7.837, 13.272], [-7.318, 8.739, 13.288], [-2.458, 2.467, 15.392], [0.685, 3.392, 15.398], [-4.633, 4.653, 15.402], [-1.525, 5.57, 15.39], [-6.883, 6.906, 15.418], [-3.702, 7.822, 15.406], [-9.126, 9.166, 15.418], [-5.973, 10.048, 15.422], [-0.209, 0.257, 15.413], [0.262, 5.156, 17.58], [-0.633, 2.04, 17.572], [-1.954, 7.377, 17.584], [-2.854, 4.259, 17.582], [-8.199, 5.596, 17.58], [-5.074, 6.489, 17.563], [-10.44, 7.832, 17.573], [-7.313, 8.721, 17.564], [2.489, 2.932, 17.57], [-4.179, 2.931, 18.77], [-1.064, 3.823, 18.765], [-6.405, 5.161, 18.758], [-3.29, 6.05, 18.763], [-8.644, 7.391, 18.752], [-5.522, 8.276, 18.751], [1.16, 1.595, 18.752], [-7.757, 10.51, 18.75], [2.056, 4.717, 18.759], [-2.394, 2.487, 19.952], [0.725, 3.38, 19.945], [-4.624, 4.722, 19.951], [-1.503, 5.61, 19.952], [-6.856, 6.952, 19.94], [-3.735, 7.841, 19.944], [-9.089, 9.18, 19.937], [-5.968, 10.07, 19.937], [-0.169, 0.259, 19.941], [0.296, 5.168, 22.122], [-0.597, 2.048, 22.122], [-1.939, 7.406, 22.115], [-2.825, 4.28, 22.119], [-8.191, 5.631, 22.111], [-5.064, 6.522, 22.112], [-10.419, 7.856, 22.116], [-7.301, 8.753, 22.113], [2.518, 2.945, 22.12], [-2.397, 2.489, 24.293], [0.723, 3.381, 24.298], [-4.624, 4.723, 24.277], [-1.504, 5.612, 24.285], [-6.858, 6.956, 24.276], [-3.734, 7.847, 24.273], [-9.089, 9.18, 24.292], [-5.968, 10.075, 24.283], [-0.169, 0.26, 24.298], [-4.188, 2.936, 25.469], [-1.069, 3.823, 25.479], [-6.413, 5.166, 25.456], [-3.294, 6.058, 25.46], [-8.642, 7.387, 25.469], [-5.52, 8.284, 25.46], [1.164, 1.586, 25.484], [-7.751, 10.506, 25.478], [2.053, 4.712, 25.484], [0.258, 5.163, 26.663], [-0.629, 2.034, 26.666], [-1.967, 7.394, 26.645], [-2.862, 4.274, 26.659], [-8.2, 5.598, 26.646], [-5.084, 6.496, 26.642], [-10.427, 7.821, 26.665], [-7.304, 8.714, 26.656], [2.5, 2.919, 26.664], [-2.449, 2.488, 28.817], [0.694, 3.359, 28.814], [-4.684, 4.723, 28.836], [-1.57, 5.63, 28.828], [-6.866, 6.899, 28.84], [-3.767, 7.816, 28.841], [-9.082, 9.126, 28.824], [-5.957, 10.009, 28.83], [-0.184, 0.218, 28.817]]}, "structure_relaxed_in_r2scan": {"lattice_angstrom": [[4.013, 4.013, 0.0], [-12.04, 8.027, 0.0], [1.718, -1.912, 44.491]], "species": ["Ta", "Ta", "Ta", "Ta", "Ta", "Ta", "Ta", "Ta", "Ta", "C", "C", "C", "C", "C", "C", "C", "C", "C", "Ta", "Ta", "Ta", "Ta", "Ta", "Ta", "Ta", "Ta", "Ta", "Ge", "Ge", "Ge", "Ge", "Ge", "Ge", "Ge", "Ge", "Ge", "Ge", "Ge", "Ge", "Ge", "Ge", "Ge", "Ge", "Ge", "Ge", "Ge", "Ge", "Ge", "Ge", "Ge", "Ge", "Ge", "Ge", "Ge", "Ge", "Ge", "Ge", "Ge", "Ge", "Ge", "Ge", "Ge", "Ge", "Ge", "Ge", "Ge", "Ge", "Ge", "Ge", "Ge", "Ge", "Ge", "Ge", "Ge", "Ge", "Ge", "Ge", "Ge", "Ge", "Ge", "Ge", "Ge", "Ge", "Ge", "Ge", "Ge", "Ge", "Ge", "Ge", "Ge", "Ge", "Ta", "Ge", "Ge", "Ge", "Ge", "Ge", "Ge", "Ge", "Ta", "Ta", "Ta", "Ta", "Ta", "Ta", "Ta", "Ta", "Ta", "C", "C", "C", "C", "C", "C", "C", "C", "C", "Ta", "Ta", "Ta", "Ta", "Ta", "Ta", "Ta", "Ta", "Ta", "Al", "Al", "Al", "Al", "Al", "Al", "Al", "Al", "Al", "Ta", "Ta", "Ta", "Ta", "Ta", "Ta", "Ta", "Ta", "Ta", "C", "C", "C", "C", "C", "C", "C", "C", "C", "Ta", "Ta", "Ta", "Ta", "Ta", "Ta", "Ta", "Ta", "Ta", "Al", "Al", "Al", "Al", "Al", "Al", "Al", "Al", "Al", "Ta", "Ta", "Ta", "Ta", "Ta", "Ta", "Ta", "Ta", "Ta", "C", "C", "C", "C", "C", "C", "C", "C", "C", "Ta", "Ta", "Ta", "Ta", "Ta", "Ta", "Ta", "Ta", "Ta", "Al", "Al", "Al", "Al", "Al", "Al", "Al", "Al", "Al"], "cartesian_positions_angstrom": [[-0.085, 1.688, -13.549], [-2.319, 3.928, -13.584], [-1.444, 7.027, -13.57], [0.791, 4.82, -13.564], [-4.584, 6.197, -13.576], [-9.018, 10.616, -13.557], [-7.694, 5.28, -13.495], [-9.899, 7.451, -13.474], [-6.798, 8.403, -13.477], [-0.566, 3.498, -12.365], [-2.761, 5.705, -12.4], [-3.657, 2.574, -12.373], [2.564, 4.392, -12.366], [-5.893, 4.837, -12.365], [-10.335, 9.279, -12.347], [-5.013, 7.951, -12.299], [-8.134, 7.056, -12.241], [-7.24, 10.145, -12.259], [-4.121, 4.393, -11.294], [-3.206, 7.448, -11.211], [1.209, 3.057, -11.218], [-11.717, 7.937, -11.206], [-1.878, 2.162, -11.176], [-0.977, 5.297, -11.106], [-6.321, 6.637, -11.109], [-8.636, 8.891, -11.11], [-5.407, 9.705, -10.987], [-0.059, 1.722, -9.157], [-1.384, 7.162, -9.184], [-9.154, 10.683, -9.155], [0.974, 4.775, -9.167], [-4.44, 5.976, -9.19], [-7.326, 5.114, -9.131], [-9.955, 7.459, -8.91], [-1.954, 3.889, -8.881], [-6.219, 8.272, -8.795], [-11.924, 7.918, -7.279], [-3.961, 3.961, -7.274], [-8.129, 8.014, -7.218], [-4.326, 8.132, -7.091], [-0.152, 4.023, -7.088], [0.033, 1.938, -5.707], [-8.046, 6.076, -5.654], [-8.034, 9.999, -5.695], [-0.009, 6.046, -5.666], [-4.002, 6.021, -5.745], [-6.02, 10.033, -4.257], [-2.007, 6.02, -4.257], [-6.02, 6.02, -4.257], [2.007, 2.007, -4.257], [-2.007, 2.007, -4.257], [-10.033, 8.027, -2.838], [-2.007, 8.027, -2.838], [-6.02, 8.027, -2.838], [2.007, 4.013, -2.838], [-2.007, 4.013, -2.838], [-4.013, 8.027, -1.419], [0.0, 4.013, -1.419], [-4.013, 4.013, -1.419], [-8.027, 8.027, -1.419], [4.013, 4.013, -1.419], [-8.027, 6.02, 0.0], [0.0, 6.02, 0.0], [-4.013, 6.02, 0.0], [-8.027, 10.033, 0.0], [0.0, 2.007, 0.0], [-2.007, 6.02, 1.419], [2.007, 2.007, 1.419], [-2.007, 2.007, 1.419], [-6.02, 6.02, 1.419], [-6.02, 10.033, 1.419], [-2.007, 8.027, 2.838], [2.007, 4.013, 2.838], [-2.007, 4.013, 2.838], [-6.02, 8.027, 2.838], [-10.033, 8.027, 2.838], [0.0, 4.013, 4.257], [-8.027, 8.027, 4.257], [4.013, 4.013, 4.257], [-4.013, 4.013, 4.257], [-4.013, 8.027, 4.257], [-0.05, 6.033, 5.739], [-7.872, 10.037, 5.652], [-0.102, 2.02, 5.689], [-4.031, 6.001, 5.568], [-8.062, 6.025, 5.763], [-5.967, 5.74, 6.986], [-9.965, 9.984, 6.824], [-2.14, 5.973, 7.108], [-6.048, 9.97, 7.34], [-2.451, 2.187, 7.666], [0.004, 1.895, 8.439], [-2.212, 7.904, 8.625], [-3.136, 4.339, 8.745], [-0.106, 4.635, 8.752], [-10.261, 7.973, 8.77], [2.421, 3.556, 8.753], [-5.144, 6.944, 8.92], [-7.378, 8.479, 8.86], [-2.447, 2.316, 10.636], [-9.03, 9.132, 10.858], [-4.676, 4.676, 10.797], [-1.542, 5.518, 10.844], [-0.106, 0.234, 10.83], [-5.926, 10.041, 10.861], [-3.713, 7.872, 10.875], [0.727, 3.274, 10.874], [-6.86, 6.914, 10.945], [-4.17, 2.869, 11.923], [-1.117, 3.758, 11.95], [-3.333, 6.02, 11.988], [-7.698, 10.477, 12.022], [2.075, 4.677, 11.992], [-8.646, 7.391, 12.087], [-6.387, 5.129, 12.086], [-5.521, 8.253, 12.072], [1.205, 1.541, 12.043], [-2.873, 4.189, 13.153], [0.28, 5.133, 13.169], [-1.929, 7.327, 13.206], [-0.655, 2.006, 13.182], [-8.197, 5.587, 13.268], [2.522, 2.91, 13.226], [-5.055, 6.455, 13.251], [-10.41, 7.82, 13.255], [-7.291, 8.724, 13.263], [-2.438, 2.428, 15.356], [0.694, 3.327, 15.358], [-4.632, 4.626, 15.373], [-1.529, 5.528, 15.354], [-6.88, 6.891, 15.395], [-3.721, 7.785, 15.384], [-9.111, 9.152, 15.391], [-5.98, 10.023, 15.403], [-0.206, 0.231, 15.377], [0.29, 5.136, 17.52], [-0.608, 2.025, 17.524], [-1.932, 7.356, 17.525], [-2.83, 4.239, 17.525], [-8.181, 5.581, 17.529], [-5.052, 6.467, 17.517], [-10.42, 7.826, 17.524], [-7.294, 8.708, 17.526], [2.511, 2.922, 17.524], [-4.175, 2.903, 18.732], [-1.058, 3.798, 18.734], [-6.402, 5.132, 18.726], [-3.286, 6.022, 18.729], [-8.643, 7.368, 18.727], [-5.516, 8.253, 18.726], [1.166, 1.574, 18.73], [-7.75, 10.492, 18.728], [2.059, 4.693, 18.732], [-2.407, 2.455, 19.942], [0.713, 3.35, 19.942], [-4.632, 4.684, 19.937], [-1.511, 5.575, 19.937], [-6.862, 6.917, 19.929], [-3.74, 7.805, 19.932], [-9.099, 9.15, 19.934], [-5.975, 10.041, 19.932], [-0.182, 0.23, 19.937], [0.3, 5.16, 22.091], [-0.592, 2.037, 22.09], [-1.928, 7.386, 22.084], [-2.815, 4.266, 22.087], [-8.173, 5.606, 22.078], [-5.048, 6.498, 22.08], [-10.404, 7.834, 22.084], [-7.28, 8.727, 22.08], [2.531, 2.929, 22.087], [-2.41, 2.464, 24.24], [0.712, 3.351, 24.236], [-4.636, 4.694, 24.229], [-1.518, 5.584, 24.237], [-6.865, 6.922, 24.227], [-3.744, 7.813, 24.224], [-9.092, 9.144, 24.232], [-5.972, 10.037, 24.231], [-0.175, 0.227, 24.236], [-4.184, 2.917, 25.442], [-1.064, 3.806, 25.446], [-6.409, 5.144, 25.433], [-3.291, 6.035, 25.439], [-8.632, 7.37, 25.44], [-5.518, 8.263, 25.436], [1.171, 1.568, 25.441], [-7.745, 10.483, 25.441], [2.06, 4.693, 25.442], [0.282, 5.146, 26.648], [-0.608, 2.019, 26.645], [-1.949, 7.383, 26.64], [-2.843, 4.262, 26.659], [-8.18, 5.586, 26.643], [-5.068, 6.485, 26.642], [-10.405, 7.812, 26.644], [-7.284, 8.706, 26.659], [2.52, 2.906, 26.642], [-2.423, 2.448, 28.786], [0.703, 3.336, 28.774], [-4.696, 4.697, 28.806], [-1.537, 5.609, 28.794], [-6.87, 6.868, 28.814], [-3.771, 7.788, 28.814], [-9.111, 9.125, 28.789], [-5.949, 10.014, 28.8], [-0.176, 0.203, 28.78]]}}], "notes_on_the_results": {"notes": ["at hole barriers under 0.02 eV the Fermi level is inside r²SCAN's own valence band, whose holes may hold the barrier up", "the search could add or remove atoms at the chemical potentials given, as if from a reservoir, and the interface energy includes what that gained; had the two crystals been their only source, with pure elements left over, the same cells would give 1.85 J/m², or less if those elements reacted in turn"]}, "run_times": ["structure search with the learned potential PET-MAD, 3 runs (207 to 328 atoms): 1,354 to 1,993 s each on 16 vCPUs (AMD EPYC).", "r²SCAN relaxation in our DFT code (222 atoms): 519 s on 60 vCPUs (Intel Xeon).", "r²SCAN single point in our DFT code (222 atoms): 979 s on 60 vCPUs (AMD EPYC).", "r²SCAN relaxation in our DFT code (207 atoms): 1,116 s on 16 vCPUs (AMD EPYC).", "r²SCAN single point in our DFT code (207 atoms): 238 s on 60 vCPUs (Intel Xeon)."]}